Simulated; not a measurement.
{"formula": "BiZn2VO6", "space_group": "P-1", "property": "point defect", "of": {"defect": "F on O's site", "site": ["O", "2i", 0.3581, 0.1904, 0.494]}, "method": {"name": "r²SCAN supercell at one k-point, searched from several starting structures in PBEsol, corrected for its size, and set against HSE06's band edges", "program": "VASP 6.6.1, with our DFT code for the band edges and the permittivity, and pydefect 0.10.1 for the correction"}, "notes": ["Only the nearest neighbours are listed, so longer bonds may be left out. In such a compound of Bi and V, HSE06's gap may be too wide as well as too narrow, and the levels' depths err with it. The edges' error also passes into the formation energies of charged states, and of those with a shallow or localised carrier."], "caution": "Some of these results are doubtful; see the notes after them.", "structure": {"cell": {"a": 5.725, "b": 6.863, "c": 6.897, "alpha": 80.32, "beta": 79.11, "gamma": 80.56}, "sites": [["Bi", "2i", 0.2157, 0.2963, 0.2147], ["Zn", "2i", 0.2762, 0.9082, 0.5885], ["Zn", "2i", 0.2792, 0.3876, 0.6719], ["V", "2i", 0.2284, 0.8052, 0.1148], ["O", "2i", 0.009, 0.3131, 0.8941], ["O", "2i", 0.135, 0.6605, 0.6209], ["O", "2i", 0.1393, 0.9848, 0.279], ["O", "2i", 0.3373, 0.9058, 0.8823], ["O", "2i", 0.3581, 0.1904, 0.494], ["O", "2i", 0.4448, 0.6222, 0.1944]], "relaxed_in": "r²SCAN", "starting_structure": "a calculated one from the Materials Project"}, "values": {"host_band_gap_eV": 4.05, "stable_charges": [1, 0], "further_charges_may_be_stable": true, "transition_levels": [{"charges": "+1/0", "above_valence_band_eV": 3.21, "below_conduction_band_eV": 0.83, "kind": "electron localised at the defect"}], "formation_energy_with_fermi_level_at_valence_band_top_eV": {"+1": -2.13, "0": 1.08}, "formation_energy_with_fermi_level_in_mid_gap_eV": -0.11, "growth_for_these_energies": {"favours_the_defect": "most", "chemical_potentials_from_elements_at_0_K_eV": {"F": -3.51, "O": -2.37}, "in_equilibrium_with": ["solid ZnO from the Materials Project", "solid BiVO₄ from the Materials Project", "solid V₅O₉", "solid Bi₇O₅F₁₁ from the Materials Project", "solid ZnV₂O₄ from the Materials Project"]}, "unpaired_electrons": {"+1": 0, "0": 1}, "capture_of_a_carrier": {"charge_before": 0, "captures": "hole", "zero_phonon_line_eV": 3.21, "relaxation_energy_eV": 0.78, "mean_phonon_energy_meV": 75, "huang_rhys_factor": 10.3, "classical_barrier_to_nonradiative_capture_eV": 1.91, "emission_peak_if_radiative_eV": 2.44, "emission_width_at_300_K_eV": 0.6}}, "ground_state": {"method": "r²SCAN", "program": "our DFT code", "energy_above_hull_meV_per_atom": 3, "magnetic_order": "none"}, "notes_on_the_results": {"notes": ["Charges from +1 to −1 were calculated, in a supercell of 80 atoms whose images lie 10.5 Å apart. There, at one mean-value k-point, away from Γ, VASP relaxed twelve defect structures with PBEsol, and then, with r²SCAN, the best at each charge that the defect held. A relaxation stops, often at its first step in the second functional, once it is predicted to gain under 4 meV more in the first or 8 meV in the second, and that gain is counted. One that runs out of steps may have up to 50 meV left. The size correction (after Kumagai and Oba) uses a static permittivity of 12.7 to 18.4 by axis. Of three sites it is on the one that is lowest at a charge of +1, by 0.38 and 0.54 eV in PBEsol. Its other charges were started only there, and on another site its levels may differ. Of the six sites that O has, only three were calculated.", "Aligned by the mean electrostatic potential, HSE06's valence-band top lies 0.59 eV below r²SCAN's, and its conduction-band bottom 0.47 eV above r²SCAN's, whose gap is 2.99 eV with the supercell's settings. These values leave out spin–orbit coupling, which narrows the ground state's gap by 0.03 eV. Unless it is said below, a deep level stays put while those edges move, so its depth changes by that edge's shift.", "At the level (+1/0) the electron is localised on a single V (one with 4 O neighbours). Its energy is taken from the orbital that it fills, in the distorted cell with that orbital empty, since r²SCAN would spread it out, and moves with the conduction-band bottom from r²SCAN to HSE06. It isn't known whether the defect can turn negative, since no starting structure put a second electron into the first one's distortion.", "At a charge of +1, it has 3 Zn at 2.00 to 2.36 Å and 1 Bi at 2.47 Å, where O had 3 Zn at 1.92 to 2.09 Å and 1 Bi at 2.20 Å. At a charge of 0 the defect has the localised electron. 76% of its orbital is on one V. The V's 4 bonds to O, of 1.69 to 1.79 Å, lengthen by between 0.05 and 0.08 Å.", "These energies put the crystal 3 meV per atom above its competing phases of other formulas, which is within the functional's error, so it is taken as level with them, which narrows the chemical potentials' range or fixes them.", "At a charge of 0 the defect can capture a hole from the valence-band top, which frees 3.21 eV. The atoms then move, by 2.3 amu^½ Å in mass-weighted distance, and give 0.78 eV to phonons, so the emission peaks at 2.44 eV. Of that relaxation, 0.26 eV is the correction for the cell's size, mostly for the ions' polarisation beyond it. The motion and its forces are only those within the cell. By the forces that set off that motion, the phonons' mean energy is 75 meV, and so the Huang–Rhys factor is 10. That makes the band 0.57 eV wide at half its height in the cold, and 0.60 eV at 300 K. The two states' parabolas cross 1.9 eV up, which is the classical barrier to capture without light. Any error in HSE06's gap passes into these energies. Stiff modes rule the phonons' mean energy, so the Huang–Rhys factor is a lower bound. The hole is taken from its band's edge, though by this method it first traps itself in this crystal, by 0.45 eV, which would lower the zero-phonon line by as much. In our tests in GaN, this method's emission peaks were 0.15 to 0.9 eV too low.", "At a charge of −1 the extra electrons spread widely from each of the search's usual starting structures that settled in PBEsol, whose conduction band lies too low. So four distorted starting structures were relaxed again at a k-point where that band lies 0.10 eV higher. None gave a settled structure with those electrons localised in the gap. A DX centre isn't ruled out.", "By this method an electron also traps itself in the perfect crystal, by 0.60 eV, so no more than the rest of its depth binds it to the defect.", "F₂ and O₂ are taken as no richer than at 1000 K and 1 bar, and all else is at 0 K. With the Fermi level less than 2.13 eV above the valence-band top its energy is below zero, so it would form until it had pushed the Fermi level back.", "The remaining notes are on the crystal's structure and ground state.", "Without spin–orbit coupling, a wide gap in r²SCAN of an oxide of Bi is typically within about 10% of the measured edge of absorption."], "on_the_method": {"known_error": "Twenty donors' levels were 0.15 eV from measured ones on average, but the seven deeper than 0.1 eV were 0.4 off and the worst 1.4; formation energies were 0.5 eV off for Schottky and Frenkel pairs, nearly all in halides, and a like calculation of neutral oxygen vacancies was 0.8 eV off."}}, "run_times": {"this_property": ["Our DFT code, r²SCAN single point (20 atoms, 36 k-points): 10 s on 4 vCPUs (Intel Xeon Platinum 8488C).", "Our DFT code, HSE06 single point with band energies (20 atoms, 30 k-points, bands at 5 k-points): 3.4 min on 16 vCPUs (Intel Xeon).", "Our DFT code, r²SCAN single point with band energies (20 atoms, 80 k-points, bands at 4 k-points): 7 s on 16 vCPUs (Intel Xeon).", "Our DFT code, r²SCAN DFPT Γ-point phonons, permittivity and Born charges with their ground state (20 atoms, 36 k-points, further k-points of its own for the field's response): 37 s on 16 vCPUs (AMD EPYC).", "pydefect, finite-size charge corrections, 17 runs: 2 to 3 s each on 4 vCPUs, summing to 36 s.", "Its runs, timed or not, include those on the perfect crystal, and any on an element, but not those behind its hull of competing phases."]}}